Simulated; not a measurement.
{"formula": "SrBi2O6", "space_group": "P-31m", "property": "the gap and the moments in a hybrid functional", "method": {"name": "a hybrid functional, starting from the crystal as relaxed in r²SCAN", "program": "dft", "settings": {"hybrid": "r2SCANh"}, "run_in": "r²SCANh", "as_run": ["The DFT code calculated the crystal as relaxed in r²SCAN, with no atom moved, in r²SCANh, which has 10% exact exchange at every range, with the rest of exchange and correlation from r²SCAN."], "in_general": "Bands and any moments are made self-consistent in the hybrid from the ground state's magnetic order, with atoms held and without spin–orbit coupling. The less a crystal screens, the more exact exchange it needs. In our tests against 125 nonmagnetic solids' measured gaps, HSE06 was mostly nearer where PBE0 gave under 5 eV, which averaged 0.5 too wide. PBE0 was nearer above. Beyond 6.5 eV both fell short. The DFT code gives the levels and the moments, and our own scripts find the band edges among them."}, "notes": ["The DFT code calculated the crystal as relaxed in r²SCAN, with no atom moved, in r²SCANh, which has 10% exact exchange at every range, with the rest of exchange and correlation from r²SCAN."], "structure": {"cell": {"a": 5.571, "c": 5.369}, "sites": [["Sr", "1a", 0, 0, 0], ["Bi", "2d", "1/3", "2/3", 0.5], ["O", "6k", 0.3706, 0, 0.2831]], "relaxed_in": "r²SCAN", "starting_structure": "a measured one from the Crystallography Open Database"}, "values": {"band_gap_by_r²SCANh_in_eV": 2.55}, "notes_on_the_results": {"notes": ["Band gap (r²SCANh): 2.55 eV, indirect, from a point near k = (0.33, 0.33, 0.24) to Γ. The least direct gap is 2.74 eV, at Γ. r²SCAN's own gap is 1.77 eV, and its least direct gap is 2.02 eV. Here k is in the reciprocal axes of the conventional cell."]}, "run_times": {"this_calculation": ["r²SCANh single point with band energies (9 atoms, 80 k-points, bands at 3 k-points): 22 s on 16 vCPUs (AMD EPYC)."]}}